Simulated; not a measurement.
{"formula": "AgSn3Se6", "space_group": "R3", "property": "Bader charges", "method": {"name": "r²SCAN+rVV10, with Bader's analysis of the density", "program": "our DFT code", "known_error": "In our tests on over 100 crystals, our DFT code's and VASP's mean charges of an element differed by 0.01 e in the median, and by about 0.3 e at most, in perchlorates, where our DFT code's match a calculation with all the electrons."}, "notes": ["Sites are numbered by element in the order of the structure's list, and are given only where an element's atoms differ by 0.05 e or more.", "A Bader charge is not an oxidation state: in a salt it's usually smaller, and in an alloy it also counts how the atoms share the space.", "Our own script averages the atoms' charges, and gives any maximum of the density on a bond between two like atoms of a non-metal or metalloid to those atoms.", "Electrons between the atoms, as in an electride, count as an atom's unless the density has a maximum there.", "The values leave out spin–orbit coupling."], "values": {"mean_charges_e": {"Ag": 0.33, "Sn": 1.27, "Se": -0.69}, "charges_of_unlike_sites_e": {"Sn1": 1.14, "Sn2": 1.34, "Sn3": 1.33}, "mean_basin_volumes_Å3": {"Ag": 23.2, "Sn": 18.6, "Se": 29.9}}, "structure": {"cell": {"a": 6.88, "c": 18.885}, "sites": [["Ag", "3a", 0, 0, 0], ["Sn", "3a", 0, 0, 0.2208], ["Sn", "3a", 0, 0, 0.4195], ["Sn", "3a", 0, 0, 0.7436], ["Se", "9b", 0.0113, 0.3744, 0.9973], ["Se", "9b", 0.0416, 0.6974, 0.5016]], "relaxed_in": "r²SCAN+rVV10", "starting_structure": "a calculated one from the Alexandria database"}, "ground_state": {"method": "r²SCAN+rVV10", "program": "our DFT code", "energy_above_hull_meV_per_atom": 94, "magnetic_order": "none"}, "run_times": {"this_property": ["Our DFT code, r²SCAN+rVV10 single point with Bader charges (10 atoms, 7×7×7 k-mesh): 27 s on 16 vCPUs (Intel Xeon)."]}}